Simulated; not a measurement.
{"formula": "Zn2Si2AsP3", "space_group": "C2", "property": "Seebeck coefficient against doping and temperature", "of": {"carriers": "holes"}, "method": {"name": "Boltzmann equation at a constant relaxation time, on r²SCAN's bands with spin–orbit coupling", "program": "The DFT code and BoltzTraP2 26.3.1"}, "notes": ["BoltzTraP2 interpolated the bands from 589 k-points that symmetry leaves distinct, and misses further points near the edges by about 1 meV.", "Each mass is that of one parabolic band with as many holes and the same conductivity or Seebeck coefficient.", "The values without an axis are for grains of all orientations side by side. In so low a symmetry the axes are the conductivity's principal ones, which are found anew at each doping and temperature.", "While one sign of carrier conducts, the coefficient depends on how the relaxation time changes with energy, and not on its length. The second set of values has scattering in proportion to the density of states, which in doped crystals missed measurements by more, nearly always falling short, and sometimes had the wrong sign.", "Doping only moves the Fermi level in the static crystal's bands, which is crude at 10²¹ per cm³. Phonon drag and polarons are left out, and whether the crystal can be so doped or so heated isn't calculated.", "The remaining notes are on the crystal's structure and ground state.", "The gap in r²SCAN is typically 20 to 30% too narrow, by our tests."], "caution": "Some of these results are doubtful; see the notes after them.", "structure": {"cell": {"a": 11.868, "b": 5.424, "c": 5.442, "beta": 116.99}, "sites": [["Zn", "4c", 0.1287, 0, 0.8703], ["Si", "4c", 0.1268, 0.5136, 0.3822], ["As", "2a", 0, 0.2696, 0], ["P", "2b", 0, 0.7427, 0.5], ["P", "4c", 0.2499, 0.7595, 0.268]], "relaxed_in": "r²SCAN", "starting_structure": "a calculated one from the Materials Project"}, "values": {"net_doping_per_cm3": [1e+18, 1e+19, 1e+20, 1e+21], "seebeck_coefficient_microvolt_per_K": {"300 K": [432, 253, 131, 53], "600 K": [597, 402, 229, 99], "900 K": [681, 484, 296, 137]}, "seebeck_coefficient_with_scattering_by_density_of_states_microvolt_per_K": {"300 K": [312, 136, 45, 22], "600 K": [454, 263, 111, 40], "900 K": [545, 350, 173, 60]}, "seebeck_coefficient_by_axis_microvolt_per_K": {"best conducting": {"300 K": [417, 237, 116, 50], "600 K": [574, 380, 211, 95], "900 K": [662, 466, 279, 132]}, "second": {"300 K": [444, 263, 132, 52], "600 K": [599, 404, 228, 98], "900 K": [681, 484, 294, 136]}, "third": {"300 K": [456, 282, 161, 57], "600 K": [636, 441, 260, 106], "900 K": [710, 512, 319, 143]}}, "conductivity_over_relaxation_time_1e18_per_ohm_m_s": {"300 K": [0.067, 0.64, 5.7, 49], "600 K": [0.056, 0.56, 5.4, 47], "900 K": [0.051, 0.51, 4.9, 44]}, "conductivity_over_relaxation_time_by_axis_1e18_per_ohm_m_s": {"best conducting": {"300 K": [0.1, 0.98, 7.6, 53], "600 K": [0.075, 0.74, 6.7, 51], "900 K": [0.061, 0.61, 5.8, 47]}, "second": {"300 K": [0.061, 0.6, 5.6, 47], "600 K": [0.055, 0.54, 5.2, 45], "900 K": [0.049, 0.49, 4.8, 42]}, "third": {"300 K": [0.035, 0.34, 3.8, 46], "600 K": [0.04, 0.4, 4.2, 45], "900 K": [0.042, 0.42, 4.2, 42]}}, "undoped_seebeck_coefficient_microvolt_per_K": {"900 K": -74}, "undoped_seebeck_coefficient_with_scattering_by_density_of_states_microvolt_per_K": {"900 K": -103}, "undoped_seebeck_coefficient_by_axis_microvolt_per_K": {"best conducting": {"900 K": 9}, "second": {"900 K": -208}, "third": {"900 K": -31}}, "undoped_conductivity_over_relaxation_time_1e18_per_ohm_m_s": {"900 K": 0.00096}, "undoped_conductivity_over_relaxation_time_by_axis_1e18_per_ohm_m_s": {"best conducting": {"900 K": 0.0011}, "second": {"900 K": 0.00093}, "third": {"900 K": 0.00089}}, "undoped_carriers_of_each_sign_per_cm3": {"900 K": 8600000000000000.0}, "fermi_level_below_the_valence_band_top_eV": {"300 K": [-0.05, 0.01, 0.11, 0.3], "600 K": [-0.19, -0.07, 0.07, 0.28], "900 K": [-0.36, -0.18, 0.0, 0.25]}, "conductivity_mass_in_electron_masses": {"300 K": [0.42, 0.44, 0.5, 0.58], "600 K": [0.5, 0.5, 0.53, 0.6], "900 K": [0.56, 0.56, 0.57, 0.65]}, "seebeck_mass_in_electron_masses": {"300 K": [0.62, 0.7, 1.1, 1.8], "600 K": [1.1, 1.1, 1.3, 1.8], "900 K": [1.4, 1.4, 1.5, 1.8]}, "highest_power_factor_over_relaxation_time_1e10_W_per_m_K2_s": {"300 K": 14, "600 K": 46, "900 K": 82}, "doping_at_that_power_factor_per_cm3": {"300 K": 6e+20, "600 K": 9e+20, "900 K": 1e+21}, "seebeck_coefficient_at_that_power_factor_microvolt_per_K": {"300 K": 67, "600 K": 107, "900 K": 137}, "with_a_coefficient_of_at_least_100_microvolt_per_K": {"highest_power_factor_over_relaxation_time_1e10_W_per_m_K2_s": {"300 K": 12}, "doping_at_that_power_factor_per_cm3": {"300 K": 2e+20}, "seebeck_coefficient_at_that_power_factor_microvolt_per_K": {"300 K": 101}}, "gap_of_these_bands_eV": 1.48}, "ground_state": {"method": "r²SCAN", "program": "dft", "energy_above_hull_meV_per_atom": 4, "magnetic_order": "none"}, "notes_on_the_results": {"notes": ["The bands have a gap of 1.48 eV, against a gap of 1.49 eV without spin–orbit coupling.", "Within 0.3 eV of their top, the valence bands have maxima at Γ (one valley), at Γ (one valley, 0.12 eV lower) and at Γ (one valley, 0.21 eV lower).", "The undoped values hang on the gap, and the coefficient above all on the assumption that electrons and holes have the same relaxation time. At 900 K they hold only for a perfect crystal, since a real one's defects can outnumber so few carriers. At 300 and 600 K the gap is too wide for the sums to give them.", "The highest power factor is sought among the dopings of 10¹⁷ to 10²¹ per cm³ that give the coefficient the carriers' own sign, and leave the Fermi level within 0.5 eV of the gap. At 900 K it is still rising at one of those limits. At 300 K its coefficient is under 100 μV/K in size, so the carriers' own conduction of heat would leave a poor thermoelectric."], "on_the_method": {"known_error": "In our only tests with gaps over 1 eV in r²SCAN, on three oxides and TiCoSb, whose gaps reach 2.2 eV, it fell short of all 14 measured coefficients, typically by a third."}}, "run_times": {"this_property": ["r²SCAN+SOC single point with band energies, 4 runs (8 atoms, 60 k-points): from 12 s (bands at 32 k-points) to 54 s (bands at 260 k-points) on 16 vCPUs (AMD EPYC), summing to 2.1 min.", "BoltzTraP2, band interpolation and Boltzmann transport (8 atoms, 16 bands, 589 irreducible k-points): 40 s on 4 vCPUs (AMD EPYC).", "BoltzTraP2, band interpolation and search for valleys (8 atoms, 16 bands, 589 irreducible k-points): 35 s on 4 vCPUs (AMD EPYC).", "Together these used 39 vCPU-minutes."]}}